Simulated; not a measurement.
{"formula": "RaHfS3", "space_group": "Pm-3m", "property": "band gap under pressure", "method": {"name": "r²SCAN+rVV10, from cells of slightly less and more volume with the shape and atoms relaxed, at 0 K", "program": "dft", "known_error": "In our tests of r²SCAN on nine mostly stiff crystals without moments, the gap's dE/d ln V was on average 1.0 eV from the measured one and its dE/dP 7 meV per GPa, though a soft crystal's error per GPa can be many times that."}, "notes": ["The slopes leave out spin–orbit coupling, which can change them.", "The remaining notes are on the crystal's structure and ground state.", "Nearly all the compounds of Ra from which the hull is built are copies of like elements' compounds, so a missing competing phase is likelier than usual.", "With spin–orbit coupling a gap in r²SCAN+rVV10 is usually too narrow, so it needn't be nearer the real one than the gap without."], "caution": "The crystal's structure or ground state is in some doubt; see the notes after the results.", "structure": {"cell": {"a": 5.003}, "sites": [["Ra", "1a", 0, 0, 0], ["Hf", "1b", 0.5, 0.5, 0.5], ["S", "3c", 0, 0.5, 0.5]], "relaxed_in": "r²SCAN+rVV10", "starting_structure": "a calculated one, made by putting other elements into a structure from the Materials Project or the Crystallography Open Database, with its cell estimated from like compounds, by learned potentials and a fit to DFT's volumes"}, "values": {"gap_slope_with_pressure_meV_per_GPa": -19.3, "gap_slope_with_log_volume_eV": 1.61, "least_direct_gap_slope_with_log_volume_eV": 2.5, "hydrostatic_bulk_modulus_GPa": 83.4}, "ground_state": {"method": "r²SCAN+rVV10", "program": "dft", "energy_above_hull_meV_per_atom": 0, "band_gap_eV": 1.06, "band_gap_with_spin_orbit_eV": 0.95, "magnetic_order": "none"}, "notes_on_the_results": {"notes": ["With 2% less and more volume (steps of 0.02 in ln V), and the shape and atoms relaxed, the pressure changes by +1.74 and −1.60 GPa, which is a bulk modulus of 83.4 GPa.", "The r²SCAN+rVV10 gap changes by −34 meV when squeezed and by +31 meV when stretched, so dE/d ln V is 1.61 eV and dE/dP is −19.3 meV per GPa.", "The least direct gap changes by −52 meV when squeezed and by +48 meV when stretched, so its dE/d ln V is 2.50 eV and its dE/dP is −29.9 meV per GPa.", "The remaining notes are on the crystal's structure and ground state.", "The crystal's relaxation began in space group Amm2 with 5 atoms in the primitive cell, and ended within 0.03 Å of the higher symmetry of space group Pm-3m.", "At its size, the gap in r²SCAN+rVV10 is typically 20 to 40% too narrow, by our tests, and can be under half the real one."]}, "run_times": {"this_property": ["r²SCAN+rVV10 relaxation in a fixed cell, 3 runs (5 atoms, 500 k-points, 1 step): 21 to 29 s each on 4 vCPUs (Intel Xeon), summing to 71 s.", "r²SCAN+rVV10 single point with band energies, 3 runs (5 atoms, 5×5×5 k-mesh, bands at 15 k-points): 14 s each on 4 vCPUs (Intel Xeon), summing to 42 s.", "Together these used 7.5 vCPU-minutes."]}}